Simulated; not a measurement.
{"formula": "VPt8", "space_group": "I4/mmm", "property": "phonon-limited electrical resistivity", "method": {"name": "An attempt at harmonic phonons and their coupling to each spin's electrons by linear response in PBEsol, without spin–orbit coupling", "program": "dft", "known_error": "It leaves out magnons and disorder of the spins, and in our tests it gave 0.24 to 0.79 times the measured resistivities of seven magnets that are ordered at 300 K, and Fe's current a polarisation of 21%, against 77% measured in a film (arXiv:2412.20531)."}, "notes": ["It's in PBEsol since we don't run r²SCAN's linear response on magnets."], "caution": "The crystal's structure or ground state is in some doubt; see the notes after the results.", "values": {"resistivity_300K_microohm_cm": null}, "structure": {"cell": {"a": 8.335, "c": 3.881}, "sites": [["V", "2a", 0, 0, 0], ["Pt", "8h", 0.3393, 0.3393, 0], ["Pt", "8i", 0.3283, 0, 0]], "relaxed_in": "r²SCAN", "starting_structure": "a calculated one from the Materials Project"}, "ground_state": {"method": "r²SCAN", "program": "dft", "energy_above_hull_meV_per_atom": 0, "magnetic_order": "ferromagnetic", "kind_of_order_is_decided_in_this_method": false}, "notes_on_the_results": {"notes": ["No value is given. PBEsol loses its moments, so the response would be of another state than the ground state's. Either state may be the real one.", "The remaining notes are on the crystal's structure and ground state.", "The magnetic order is undecided, since the lowest states are too close to rank with confidence. DFT often gives a metal weak moments that the real one lacks, so this one's may not be real."]}, "run_times": {"this_property": ["PBEsol single point, 3 runs (9 atoms): from 8 s (81 k-points, spin-polarised) to 18 s (648 k-points, spin-polarised) on 4 vCPUs (AMD EPYC), summing to 36 s.", "PBEsol relaxation (9 atoms, 320 k-points, 6 steps): 17 s on 4 vCPUs (AMD EPYC).", "Together these used 3.5 vCPU-minutes."]}}